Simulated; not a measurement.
{"formula": "Bi2MnSe4", "space_group": "C2/m", "property": "surface energy and band edges", "of": {"face": "(0 0 1)", "terminations": ["Se, with Bi at 0.70 Å beneath it as cut", "Se, with Bi at 0.48 Å beneath it as cut"]}, "method": {"name": "r²SCAN+rVV10 on a slab, with HSE06 for the band edges that are marked so", "program": "dft", "known_error": "Magnets with a gap are untested, and on ten faces of other crystals ionisation energies were on average 0.8 eV too low in r²SCAN and 0.4 eV off in HSE06, and up to 1.7 and 1.1 too low."}, "notes": ["The slab was started in the crystal's magnetic order, and no other was tried at the face.", "The moments are sizes, for each element's outermost atoms, however deep those lie. Each is within a sphere whose radius is about 0.4 of its atom's shortest bond, so a change in that bond at the face changes the value by that alone.", "The cut breaks 3.7 Bi–Se (3.06 Å) bonds per nm², besides 7.5 Bi–Se (3.51 Å) contacts, for the two new faces together.", "The slab's two sides differ, so its energy and stress are their means, and any pair of numbers is in the order of the terminations.", "The slab's atoms weren't shaken in DFT, so any distortion that orders the orbitals at the face may have been missed. In our tests with a U on six faces whose ions have a choice of orbitals, shaking lowered two surface energies, by 12 and 23%.", "The slab is bare and stoichiometric. A learned potential (PET-OMat) chose its cut and starting positions, from which r²SCAN+rVV10 relaxed it, with its middle held. A reconstruction may have been missed.", "The remaining notes are on the crystal's structure and ground state.", "Without spin–orbit coupling, the gap in r²SCAN+rVV10 of a compound of Pb, Bi or Po can be far wider than the real one, as it is in PbTe and Bi₂Te₃.", "With spin–orbit coupling a gap in r²SCAN+rVV10 is usually too narrow, so it needn't be nearer the real one than the gap without.", "r²SCAN+rVV10 can choose the wrong magnetic order, or give one to a crystal that really has none."], "caution": "The crystal's structure or ground state is in some doubt; see the notes after the results.", "values": {"mean_surface_energy_J_per_m2": 0.3, "ionisation_energy_eV": [4.84, 4.73], "electron_affinity_eV": [3.85, 3.73], "ionisation_energy_hse06_eV": [5.18, 5.07], "electron_affinity_hse06_eV": [3.72, 3.61], "mean_tensile_surface_stress_averaged_over_directions_N_per_m": -0.1, "outer_atoms_move_out_from_slab_middle_A": [{"Se": 0.01}, {"Se": 0.07}], "moment_within_spheres_of_topmost_atoms_μB": [{"Mn": 4.36}, {"Mn": 4.34}], "their_moment_within_spheres_in_the_crystal_μB": [{"Mn": 4.38}, {"Mn": 4.33}]}, "structure": {"cell": {"a": 13.221, "b": 4.057, "c": 15.274, "beta": 115.54}, "sites": [["Bi", "4i", 0.2201, 0, 0.3714], ["Bi", "4i", 0.3518, 0, 0.1398], ["Mn", "2a", 0, 0, 0], ["Mn", "2c", 0, 0, 0.5], ["Se", "4i", 0.0144, 0, 0.1747], ["Se", "4i", 0.1663, 0, 0.6797], ["Se", "4i", 0.3425, 0, 0.9561], ["Se", "4i", 0.4015, 0, 0.557]], "relaxed_in": "r²SCAN+rVV10", "starting_structure": "a calculated one from the Materials Project", "slab": {"atoms": 56, "thickness_A": 27.6, "surface_cell": {"a": 6.91, "b": 8.11, "gamma": 72.9}}}, "ground_state": {"method": "r²SCAN+rVV10", "program": "dft", "energy_above_hull_meV_per_atom": 1, "magnetic_order": "antiferromagnetic"}, "notes_on_the_results": {"notes": ["The values leave out spin–orbit coupling, which takes the crystal's gap from 1.00 to 0.55 eV, and can move both band edges.", "The remaining notes are on the crystal's structure and ground state.", "The ground state's band edges weren't searched for again with spin–orbit coupling, so its gap with that may be too wide."]}, "run_times": {"this_property": ["The learned potential PET-OMat, first guess at the structure, which DFT may not use (28 atoms): 11 s on 4 vCPUs (AMD EPYC).", "The learned potential PET-OMat, screening and relaxations of candidate slabs, 3 runs (at most 96 atoms): from 64 s (1 face) to 7.7 min (14 faces) on 16 vCPUs (AMD EPYC), summing to 11 min.", "r²SCAN+rVV10 single point, 12 runs (spin-polarised): from 16 s (28 atoms, 18 k-points) to 8.8 min (140 atoms, 8 k-points, cell with vacuum) on 16 vCPUs (AMD EPYC), summing to 25 min.", "r²SCAN+rVV10 relaxation in a fixed cell, 6 runs (spin-polarised, cell with vacuum): from 36 s (28 atoms, 6 k-points, 7 steps) to 8.2 min (140 atoms, 3 k-points, 9 steps) on 16 vCPUs (AMD EPYC), summing to 25 min.", "r²SCAN+rVV10 single point with band energies, 4 runs (spin-polarised): from 17 s (28 atoms, 12 k-points, bands at 1 k-point) to 21 min (140 atoms, 8 k-points, bands at 11 k-points, cell with vacuum) on 16 vCPUs (AMD EPYC), summing to 41 min.", "HSE06 single point with band energies (28 atoms, 12 k-points, bands at 5 k-points, spin-polarised): 96 s on 32 vCPUs (AMD EPYC).", "PBEsol+U single point (28 atoms, 6 k-points, spin-polarised): 16 s on 4 vCPUs (AMD EPYC).", "HSE06 single point, 2 runs (spin-polarised): 8.2 min (28 atoms, 12 k-points) and 1.9 h (56 atoms, 4 k-points, cell with vacuum) on 32 vCPUs (AMD EPYC).", "HSE06 single point (28 atoms, 4 k-points, spin-polarised, cell with vacuum): 38 min on 16 vCPUs (AMD EPYC).", "Together these used 103 vCPU-hours.", "These runs were for 3 cuts of its faces together."]}}